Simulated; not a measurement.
{"formula": "CoMoO3(SeO3)·H2O", "space_group": "P-1", "property": "dielectric response", "method": {"name": "r²SCAN+U (U = 2.3 eV on Co and 2.7 eV on Mo) finite displacements for the vibrations and the Born charges, by forces and Berry phases, and HSE06 perturbation theory for the electronic permittivity, at 0 K, in its magnetic order", "program": "dft", "known_error": "In our tests of this method on magnetic insulators in which HSE06 gave a value, most of them with a U, the electronic permittivity was typically 5% from the measured one (12 crystals, whose mean errors reached 10%), and the static one typically 7% (15, many measured at room temperature, whose mean errors reached 21%), but no tested crystal was molecular or hydrogen-bonded."}, "notes": ["Perturbation theory here doesn't take r²SCAN with spin, so the electronic permittivity is HSE06's, on the same structure.", "Harmonic stretches of bonds to H lie several per cent above the real ones.", "Any group that turns in the real crystal, and would add to the static permittivity, is held here in one orientation.", "The indices and the reflectance, at normal incidence, hold well below the gap and above the vibrations, and the polarisability is by Clausius and Mossotti's relation. A single permittivity is a mean over directions, and the single index and the reflectance follow from the mean electronic permittivity. The principal indices are listed lowest first, and the birefringence is their spread.", "Tensors have x along a and y in the plane of a and b, and a Born tensor is that of the atom at its site's listed position, with a row for each direction of the field. An element's sites are numbered in the structure's order.", "The listed frequencies are harmonic, at Γ and transverse, with each degenerate set given once. Stability away from Γ wasn't calculated.", "The remaining notes are on the crystal's structure and ground state.", "In our tests on oxides, the gap in r²SCAN with a U missed measured ones by 0.5 eV on average, and was about as often too wide as too narrow.", "r²SCAN+U can choose the wrong magnetic order, or give one to a crystal that really has none."], "values": {"static_permittivity": 9.9, "electronic_permittivity": 3.74, "ionic_permittivity": 6.16, "refractive_index": 1.93, "principal_refractive_indices": [1.852, 1.948, 1.998], "birefringence": 0.146, "reflectance_below_the_gap": 0.101, "electronic_polarisability_Å3_per_formula_unit": 15.5, "static_permittivity_tensor": [[10.6, -0.5, 2.3], [-0.5, 8.83, -0.17], [2.3, -0.17, 10.3]], "electronic_permittivity_tensor": [[3.72, -0.25, 0.06], [-0.25, 3.74, 0.12], [0.06, 0.12, 3.75]], "born_charges_e": [{"site": "Co1", "mean": 2.44, "tensor": [[2.3, -0.16, 0.28], [-0.02, 2.34, 0.04], [0.45, -0.61, 2.68]]}, {"site": "Co2", "mean": 2.52, "tensor": [[2.57, 0.28, -0.1], [-0.42, 3.0, -0.48], [0.2, 0.18, 1.98]]}, {"site": "Mo", "mean": 5.05, "tensor": [[6.24, -0.86, 0.19], [-0.17, 4.5, 0.19], [0.72, 0.16, 4.42]]}, {"site": "H1", "mean": 0.74, "tensor": [[0.48, -0.26, -0.22], [-0.44, 0.83, 0.51], [-0.29, 0.39, 0.9]]}, {"site": "H2", "mean": 0.71, "tensor": [[1.02, -0.09, -0.38], [-0.02, 0.28, -0.05], [-0.76, 0.01, 0.85]]}, {"site": "Se", "mean": 2.83, "tensor": [[1.74, -0.29, 0.65], [-0.43, 3.29, 0.21], [0.19, 0.13, 3.46]]}, {"site": "O1", "mean": -1.48, "tensor": [[-1.12, 0.29, 0.79], [0.13, -0.67, -0.31], [0.89, -0.26, -2.65]]}, {"site": "O2", "mean": -2.02, "tensor": [[-2.72, 0, -1.2], [0, -1.86, 0.3], [-1.14, 0.14, -1.48]]}, {"site": "O3", "mean": -1.55, "tensor": [[-1.09, 0.45, -0.28], [0.06, -1.1, 0.39], [0.39, 0.85, -2.45]]}, {"site": "O4", "mean": -1.76, "tensor": [[-1.95, 1.26, 0.35], [1.12, -2.74, -0.11], [0.07, -0.16, -0.58]]}, {"site": "O5", "mean": -1.57, "tensor": [[-1.46, 0.36, -0.25], [1.31, -1.83, 0.35], [-0.24, 0.08, -1.4]]}, {"site": "O6", "mean": -2.14, "tensor": [[-2.3, -0.91, 0.1], [-1.36, -2.12, -0.98], [-0.55, -0.97, -2.0]]}, {"site": "O7", "mean": -1.3, "tensor": [[-1.28, 0, 0.15], [0.01, -1.23, -0.29], [0.4, -0.16, -1.39]]}], "infrared_active_frequencies_cm-1": [80, 91, 118, 132, 149, 161, 166, 176, 196, 210, 213, 234, 247, 276, 282, 303, 311, 362, 371, 404, 442, 461, 475, 484, 550, 563, 685, 764, 786, 834, 852, 871, 932, 1554, 3317, 3433], "permittivity_that_each_adds": [0.75, 0.06, 0.38, 0.09, 0.57, 0.05, 0.24, 0.08, 0.1, 0.14, 0.13, 0.27, 0.49, 0.25, 0.17, 0.25, 0.02, 0.04, 0.14, 0.12, 0.11, 0.11, 0.19, 0.09, 0.19, 0.45, 0.19, 0.12, 0.1, 0.1, 0.0, 0.08, 0.04, 0.0, 0.01, 0.03], "other_optical_frequencies_cm-1": [77, 113, 126, 140, 155, 177, 181, 207, 214, 234, 249, 281, 309, 327, 336, 359, 381, 414, 463, 487, 501, 623, 669, 685, 736, 767, 823, 837, 883, 951, 1566, 3319, 3424], "highest_polar_longitudinal_frequency_cm-1": 3476}, "structure": {"cell": {"a": 4.973, "b": 6.622, "c": 8.876, "alpha": 91.04, "beta": 97.75, "gamma": 110.07}, "sites": [["Co", "1a", 0, 0, 0], ["Co", "1h", 0.5, 0.5, 0.5], ["Mo", "2i", 0.2056, 0.9052, 0.6056], ["H", "2i", 0.3839, 0.3644, 0.1365], ["H", "2i", 0.4624, 0.7411, 0.9809], ["Se", "2i", 0.1405, 0.6885, 0.2415], ["O", "2i", 0.1459, 0.9583, 0.7864], ["O", "2i", 0.1636, 0.1897, 0.5103], ["O", "2i", 0.2153, 0.7839, 0.0735], ["O", "2i", 0.2687, 0.6619, 0.6048], ["O", "2i", 0.3341, 0.5261, 0.2776], ["O", "2i", 0.3677, 0.9145, 0.3712], ["O", "2i", 0.3571, 0.256, 0.0541]], "relaxed_in": "r²SCAN+U (U = 2.3 eV on Co and 2.7 eV on Mo)", "starting_structure": "a measured one from the Crystallography Open Database"}, "ground_state": {"method": "r²SCAN+U", "program": "dft", "energy_above_hull_meV_per_atom": 0, "magnetic_order": "antiferromagnetic"}, "notes_on_the_results": {"notes": ["Of the 6.16 that the ions add to the mean permittivity, 0.75 comes from the vibration at 80 cm⁻¹ (kinetic energy 68% O and 15% Co) and 0.57 from that at 149 cm⁻¹ (83% Co). The polar vibrations' mean frequency, weighted by what each adds and taken over inverse squares, is 163 cm⁻¹.", "The lowest optical vibration's kinetic energy is 79% O and 16% Se, and the highest one's 92% H.", "The structure's symmetry forbids piezoelectricity.", "For comparison, the crystal was relaxed again and calculated wholly in PBEsol, with a U of 3.32 eV on Co and 4.38 eV on Mo. Its volume there is 1.0% smaller. Its gap on the k-mesh is then 2.34 eV. That gives a mean electronic permittivity of 4.42 and a static one of 10.8, with the lowest vibration at 72 cm⁻¹. That relaxation, and any run in PBEsol with phonons or Berry phases, count in this record's times, but not in its values."]}, "run_times": {"this_property": ["r²SCAN+U finite-difference Γ-point phonons with their ground state (48 atoms, 36 k-points, spin-polarised): 89 min on 16 vCPUs (AMD EPYC).", "r²SCAN+U single point with Berry-phase polarisation, 73 runs (48 atoms, 54 k-points, spin-polarised): 35 s to 2.2 min each on 16 vCPUs (AMD EPYC), summing to 2.1 h.", "HSE06 single point (48 atoms, 12 k-points, spin-polarised): 48 min on 16 vCPUs (AMD EPYC).", "HSE06 DFPT permittivity and Born charges with their ground state (48 atoms, 12 k-points, further k-points of its own for the field's response, spin-polarised): 17 min on 32 vCPUs (AMD EPYC).", "PBEsol+U single point, 3 runs (48 atoms, spin-polarised): from 12 s (20 k-points) to 53 s (72 k-points) on 16 vCPUs (AMD EPYC), summing to 82 s.", "PBEsol+U search for the lowest filling of the orbitals (48 atoms, 8 k-points, spin-polarised, light settings): 2.0 min on 16 vCPUs (AMD EPYC).", "PBEsol+U relaxation (48 atoms, 20 k-points, spin-polarised, 8 steps): 45 s on 16 vCPUs (AMD EPYC).", "PBEsol+U single point with band energies, 3 runs (48 atoms, 72 k-points, spin-polarised): from 33 s (bands at 15 k-points) to 70 s (bands at 81 k-points) on 16 vCPUs (AMD EPYC), summing to 2.8 min.", "PBEsol+U DFPT Γ-point phonons, permittivity and Born charges with their ground state (48 atoms, 36 k-points, 96-point k-mesh for the field's response in a reduced basis, spin-polarised): 5.0 h on 32 vCPUs (AMD EPYC).", "Together these used 241 vCPU-hours."]}}